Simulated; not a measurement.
{"formula": "SrZrAs2", "space_group": "R3m", "property": "optical response and colour of a metal", "method": {"name": "r²SCAN+rVV10", "program": "dft", "known_error": "In our tests on 21 metals, its reflectance near 633 nm missed the measured one by 4 percentage points in the median, but by 19 to 28 in copper, TiN and AuAl₂, and in an earlier test by 38 in VN."}, "notes": ["The spectrum is that of independent particles, without local fields or spin–orbit coupling. The free electrons' damping isn't calculated, but taken as 0.1 eV. The transitions between bands are smeared by 0.1 eV, and their lifetimes, which would smooth peaks and dips, are left out.", "A reflectance is a flat surface's at normal incidence, and the colour is that of its mirror reflection in daylight. They and ε are means over polarisations. The film is free-standing and has that mean ε, and the sunlight is AM1.5G. The sphere is far smaller than the wavelength, and a value for a range is a mean over photon energy. The dip is the lowest clear local minimum from 390 to 750 nm, and its place is only rough.", "The lowest plasmon is taken as the first energy at which ε₁ rises through zero with an ε₂ under 2, or under 5 if that zero is sharp. The strongest peak of energy loss can lie far higher."], "structure": {"cell": {"a": 3.996, "c": 21.725}, "sites": [["Sr", "3a", 0, 0, 0], ["Zr", "3a", 0, 0, 0.171], ["As", "3a", 0, 0, 0.5732], ["As", "3a", 0, 0, 0.7658]], "relaxed_in": "r²SCAN+rVV10", "starting_structure": "a calculated one from the Alexandria database"}, "values": {"unscreened_plasma_energy_of_free_electrons_eV": 1.81, "least_unscreened_plasma_energy_over_polarisations_eV": 1.26, "polarisation_of_plasmon_and_onset": "across c", "lowest_plasmon_eV": 0.46, "interband_onset_eV": null, "width_of_clear_window_above_plasmon_eV": 0.19, "reflectance_percent": {"450 nm": 30, "550 nm": 28, "633 nm": 39, "650 nm": 42}, "permittivity_at_633_nm": {"ε1": 1.4, "ε2": 8.1}, "dip_in_reflectance": {"wavelength_nm": 530, "reflectance_percent": 28}, "interband_ε2": {"0.5 eV": 3.7, "0.75 eV": 7.1, "1 eV": 15, "1.25 eV": 22, "1.5 eV": 20, "2 eV": 7.6, "3 eV": 7.8, "5 eV": 9.9}, "colour_CIELAB": {"L*": 62, "a*": 9, "b*": 1, "C*": 9}, "sunlight_absorbed_by_an_opaque_piece_percent": 59, "daylight_through_a_10_nm_film_percent": 53, "width_of_hyperbolic_range_eV": 0.1, "absorption_of_a_small_sphere_in_water_um2_per_um3": {"400 to 700 nm": 15, "700 to 1350 nm": 5.3}, "mean_interband_ε2_from_800_to_2500_nm": 14}, "ground_state": {"method": "r²SCAN+rVV10", "program": "dft", "energy_above_hull_meV_per_atom": 81, "magnetic_order": "none"}, "notes_on_the_results": {"notes": ["The free electrons' plasma energy is 1.81 eV (2.0 across c and 1.3 along c). The plasmon is given for light polarised across c, where the crystal conducts best. With the transitions between bands, the lowest plasmon lies at 0.46 eV, where that polarisation's ε₁ rises through zero and ε₂, with the free electrons' part, is 4.6. With such a loss a zero counts only if its width is under a fifth of its energy, and this one's width is 0.08 eV, which depends on the assumed damping. By axis, the lowest plasmons are: 0.46 eV across c and none under 8 eV (a zero at 0.25 eV is too damped) along c.", "Up to 8 eV, the mean ε₂ of the transitions between bands has local peaks of 22 at 1.3 eV and 12 at 3.8 eV. For light polarised across c, the ε₂ of the transitions between bands is already over 1 at 0.3 eV, the lowest energy that is looked at, so no onset is given. But it falls under 1 higher up. Counting only energies below 5 eV, it stays there longest from 0.39 eV, and that stretch ends at 0.65 eV. It stays under 1 from the plasmon up to 0.65 eV, which is a clear window of 0.19 eV.", "At 633 nm, by axis, ε is −1.1 + 8.7i across c and 6.6 + 7.0i along c. Depending on the polarisation, it reflects 43% across c and 30% along c, a contrast of 13 points.", "Between 0.5 and 5 eV, a small sphere of it in water absorbs with its most prominent peak at 2.03 eV, where its cross-section for each volume is 19 μm² per μm³ and ε is −0.01 + 7.7i for the polarisation that absorbs most. By 5 eV that cross-section has risen further, to 44. The sphere's plasmon needs ε₁ near −3.5 and a small ε₂.", "From 0.3 eV, the lowest energy that is looked at, to 0.40 eV the crystal is hyperbolic: ε₁ is negative for one polarisation and positive for another, and in both larger in size than ε₂. The loss matters least at 0.32 eV, where ε is −24 + 15i across c and 10 + 5.0i along c. Its upper end is set by the negative ε₁, and just beyond it ε is −5.9 + 6.3i across c.", "The remaining notes are on the crystal's structure and ground state.", "The crystal lies 81 meV per atom above another structure of this formula, one from Alexandria in space group R-3m."]}, "run_times": {"this_property": ["r²SCAN+rVV10 single point with independent-particle optics (4 atoms, 722 k-points, 361-point k-mesh for the optics, 66 bands, k·p interpolation between the k-points): 45 s on 4 vCPUs (Intel Xeon)."]}}